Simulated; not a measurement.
{"formula": "Cs2SnGeBr6", "space_group": "Fm-3m", "property": "spin–orbit splittings at the band edges", "method": {"name": "r²SCAN with spin–orbit coupling", "program": "dft", "known_error": "In our tests on 11 semiconductors with no atom heavier than tellurium, r²SCAN's split-off energies were typically 5% under the measured ones (in Carrier and Wei, arXiv:cond-mat/0403409), while its gaps are usually too narrow, and its spin splittings have had only one test against measurement (Sakano et al., arXiv:1205.3005)."}, "notes": ["The bands, and so the gap, were made self-consistent with spin–orbit coupling, with no atom moved.", "The crystal has an inversion, which with time reversal keeps every level twofold, so no band's spins are split.", "The remaining notes are on the crystal's structure and ground state.", "With spin–orbit coupling a gap in r²SCAN+rVV10 is usually too narrow, so it needn't be nearer the real one than the gap without."], "caution": "The crystal's structure or ground state is in some doubt; see the notes after the results.", "values": {"r²SCAN_gap_without_the_coupling_eV": 0.51, "r²SCAN_gap_with_the_coupling_eV": 0.25, "valence_top_at": "Γ", "conduction_bottom_at": "Γ", "valence_spin_splitting_meV": 0, "valence_spin_splitting_coefficient_α_eV_Å": 0, "conduction_split_off_energy_eV": 0.36, "conduction_spin_splitting_meV": 0, "conduction_spin_splitting_coefficient_α_eV_Å": 0}, "measured": ["Measured on Cs2SnGeBr6 (alloy, Pm-3m): band gap 1.9 eV (diffuse reflectance)."], "structure": {"cell": {"a": 11.257}, "sites": [["Cs", "8c", 0.25, 0.25, 0.25], ["Sn", "4a", 0, 0, 0], ["Ge", "4b", 0.5, 0.5, 0.5], ["Br", "24e", 0.256, 0, 0]], "relaxed_in": "r²SCAN+rVV10", "starting_structure": "a calculated one from the Alexandria database"}, "ground_state": {"method": "r²SCAN+rVV10", "program": "dft", "energy_above_hull_meV_per_atom": 20, "magnetic_order": "none"}, "notes_on_the_results": {"notes": ["Without the coupling, the conduction edge at Γ is a threefold level. With it, the edge there is twofold, counting spins, and a fourfold level lies 359 meV higher, which is the split-off energy.", "Without the coupling, the valence edge isn't a threefold level that lies clear of the other bands, so it gets no split-off energy.", "The remaining notes are on the crystal's structure and ground state.", "In r²SCAN+rVV10, a gap as narrow as this crystal's is often half the real one, or less."]}, "run_times": {"this_property": ["r²SCAN single point, 2 runs (10 atoms): 3 s (3×3×3 k-mesh) and 5 s (5×5×5 k-mesh) on 4 vCPUs (AMD EPYC).", "r²SCAN single point with band energies, 2 runs (10 atoms, 4×4×4 k-mesh): 6 s (bands at 2 k-points) and 7 s (bands at 32 k-points) on 4 vCPUs (AMD EPYC).", "r²SCAN+SOC single point with band energies (10 atoms, 4×4×4 k-mesh, with a search for the band edges over many further k-points): 5 s on 16 vCPUs (AMD EPYC).", "Together these used 2.7 vCPU-minutes."]}}